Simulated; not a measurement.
{"formula": "Ba2Ni4CuSi4", "space_group": "C2/m", "property": "relaxed structure and formation energy", "method": {"name": "r²SCAN", "program": "dft", "known_error": "On alloys and other crystals with few anions or none in our tests, it missed measured formation enthalpies by 0.05 eV per atom and volumes by 1.5% on average. Its competing phases and elements may have used any of our builds. Put on one zero, their energies agreed within 0.13 meV per atom in nine of ten, but about one magnetic run in fifty ended in another state."}, "notes": ["A learned potential took the relaxation's first steps, and DFT finished it. No distortion of lower symmetry was looked for, except any that an order of spins or orbitals brings, so the crystal may be unstable against one.", "The hull is built from a list of measured and predicted phases of these elements, in the same method. Most of those were relaxed by a learned potential and then loosely by DFT, which in a few left the potential's cell as it was.", "In our tests the cohesive energies of 22 transition metals missed by 0.4 eV per atom on average, and a compound carries its elements' errors in proportion.", "The states at the Fermi level are averaged over about 0.1 eV.", "A label such as Ni1 counts that element's sites, in the structure's order.", "The formation energy is relative to bcc Ba, ferromagnetic fcc Ni, fcc Cu and diamond Si.", "Our list of phases has no other structure of this formula, so none was compared."], "values": {"formation_energy_eV_per_atom": -0.501, "energy_above_hull_meV_per_atom": 39, "cohesive_energy_eV_per_atom": 4.62, "band_gap_eV": 0.0, "states_at_fermi_level_per_eV_per_atom": 0.6, "unenhanced_sommerfeld_coefficient_mJ_per_K2_per_mol_of_atoms": 1.42, "density_g_per_cm3": 5.6, "volume_Å3_per_atom": 18.46, "magnetic_order": "none", "dimensions_of_bonding": 3, "is_polar": false, "nearest_neighbours_Å": {"Ni–Si": 2.23, "Ni–Cu": 2.43, "Ba–Si": 3.38}, "neighbours": {"Ba": "7 Si at 3.38 to 3.52 Å, 7 Ni at 3.42 to 3.78 Å, 3 Ba (1 at 3.81 and 2 at 3.96 Å) and 1 Cu at 3.84 Å [1 more Si at 4.04 Å]", "Ni1": "4 Si (1 at 2.23, 1 at 2.30 and 2 at 2.34 Å), 1 Cu at 2.43 Å, 4 Ni (2 at 2.72 and 2 at 2.95 Å) and 3 Ba (2 at 3.42 and 1 at 3.60 Å)", "Ni2": "4 Si (2 at 2.23, 1 at 2.28 and 1 at 2.30 Å), 2 Cu at 2.55 Å, 3 Ni (2 at 2.95 and 1 at 3.22 Å) and 4 Ba (1 at 3.66, 2 at 3.72 and 1 at 3.78 Å)", "Cu": "6 Ni (2 at 2.43 and 4 at 2.55 Å) and 6 Si (4 at 2.56 and 2 at 2.62 Å)", "Si1": "3 Ni (2 at 2.23 and 1 at 2.30 Å), 1 Cu at 2.62 Å, 5 Ba (1 at 3.41, 2 at 3.47 and 2 at 3.52 Å) and 2 Si at 3.50 Å", "Si2": "5 Ni at 2.23 to 2.34 Å, 2 Cu at 2.56 Å, 1 Si at 3.25 Å and 2 Ba at 3.38 Å [1 more Ba at 4.04 Å]"}, "shortest_distances_of_other_pairs_Å": {"Cu–Cu": 3.96}, "lowest_mixture_of_other_formulas": [{"formula": "BaNi2Si2", "space_group": "Cmcm", "share_of_atoms": 0.909, "formation_energy_eV_per_atom": -0.594, "structure_is_from": "the Materials Project"}, {"formula": "Cu", "share_of_atoms": 0.091}], "energy_above_that_mixture_meV_per_atom": 39}, "structure": {"cell": {"a": 12.32, "b": 3.956, "c": 9.477, "beta": 118.45}, "sites": [["Ba", "4i", 0.3263, 0, 0.3607], ["Ni", "4i", 0.1655, 0, 0.9288], ["Ni", "4i", 0.464, 0, 0.8127], ["Cu", "2a", 0, 0, 0], ["Si", "4i", 0.0278, 0, 0.2916], ["Si", "4i", 0.3548, 0, 0.953]], "relaxed_in": "r²SCAN", "before_relaxation": {"source": "a calculated one, made by putting other elements into a structure from the Materials Project or the Crystallography Open Database and relaxing it with the learned potential PET-OMat", "space_group": "C2/m", "cell": {"a": 12.314, "b": 3.977, "c": 9.44, "beta": 118.38}, "sites": [["Ba", "4i", 0.3202, 0, 0.3571], ["Ni", "4i", 0.1647, 0, 0.9257], ["Ni", "4i", 0.465, 0, 0.8053], ["Cu", "2a", 0, 0, 0], ["Si", "4i", 0.0257, 0, 0.3034], ["Si", "4i", 0.3571, 0, 0.9531]]}}, "notes_on_the_results": {"notes": ["No lower state came from starting with parallel or opposed spins."]}, "run_times": {"relaxation_and_ground_state": ["The learned potential PET-OMat, first guess at the structure, which DFT may not use (11 atoms): 8 s on 4 vCPUs (Intel Xeon).", "r²SCAN single point, 3 runs (11 atoms): from 15 s (144 k-points, light settings) to 24 s (192 k-points, light settings) on 4 vCPUs (AMD EPYC), summing to 63 s.", "r²SCAN single point, 9 runs: from 8 s (11 atoms, 144 k-points, spin-polarised, light settings) to 24 s (22 atoms, 96 k-points, spin-polarised, light settings) on 16 vCPUs (AMD EPYC), summing to 2.1 min.", "r²SCAN relaxation (11 atoms, 240 k-points, 7 steps): 18 s on 16 vCPUs (AMD EPYC).", "r²SCAN single point with band energies (11 atoms, 240 k-points, bands at 315 k-points): 23 s on 16 vCPUs (AMD EPYC).", "Together these used 50 vCPU-minutes."]}}